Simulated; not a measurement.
{"property": "core-level binding energies and their shifts (XPS)", "surface": "Ru(0001), with a quarter layer of O in hcp hollows (2×2)", "species": "CF3COOH (trifluoroacetic acid), adsorbed whole. 1 of its O is bonded to 1 Ru of the surface. It donates 1 hydrogen bond.", "structure_from": "r²SCAN+rVV10 in our DFT code relaxed it, after a search with a learned potential. It's the lowest structure found in which the adsorbate stays whole, and its reactions, which may lead lower, weren't searched for. In that functional it lies at -1.31 eV from the clean slab and the free adsorbate.", "series": ["Core levels after adsorption of the carboxylic acids, RCOOH, on Ru(0001), with a quarter layer of O in hcp hollows (2×2), changing the group R", "Core levels after adsorption of CF3COOH on metals with adsorbed O, changing the metal, with its usual cover of O", "Core levels after adsorption of CF3COOH on the metals, nitrides and oxides that meet in selective deposition, changing the surface", "Core levels after adsorption of CF3COOH on Ru(0001), changing how the surface is ended"], "slab": "The slab was cut from the bulk crystal, with 4 atomic layers. The lowest 2 are held at the bulk's places. Here its cell has 64 Ru, 6 O, 2 C, 3 F and H in all, on 1.01 nm², which makes 0.99 of the added species per nm².", "definition": "A binding energy is the energy that takes one electron out of that atom's core shell, with the other electrons relaxed and the nuclei held, as in the main line of an X-ray photoelectron spectrum (XPS). It counts from the Fermi level. For a shift from a gas, the clean face's work function is added. A shift is this line less the other, so that a positive one is a higher binding energy. Its initial-state part is the change in the depth of the shell's Kohn–Sham level without a hole, and its final-state part is the rest, which is negative where the hole is better screened. Satellites, multiplets and vibrations are left out.", "method": "Plane-wave PAW DFT in VASP 6.6.1, in r²SCAN, RPBE and PBEsol, all on that one structure, with a cutoff of 450 eV, real-space projectors, Gaussian smearing of 0.15 eV, a shifted 3×3 mesh, and the Coulomb kernel cut off across the vacuum. The PAW files are Ru, O, C, F and H. Each energy is the difference of two self-consistent total energies, with and without the hole (ΔSCF). The hole is spherical and has no spin, and the rest of the core is frozen. The runs have no spin. The electron goes to the Fermi level. Our own classical correction, for a charge and its mirror image with the calculated dipole, takes out the repulsion of the hole's periodic images. Charges are Bader's, from critic2, and count the hole's own. They're only a rough guide to a shift, since a hole makes its atom's basin swell, and the border between two atoms of one element moves easily. So a species' gain of Bader electrons overstates what the hole draws from the slab, most of all where its atom is bonded to the surface. A bond here is a distance within about 0.4 Å of the sum of two covalent radii.", "scale": "The calculation gives only differences, so each functional is made to match one measured line of each element, which no shift depends on: O 1s at 539.9 eV in H2O gas (as given by Ozaki et al., 2016); F 1s at 694.31 eV in HF gas (as given by Beach, 1985); C 1s at 290.84 eV in CH4 gas (as given by Wang and Chong, 2025); Ru 3d5/2 at 280 eV from the Fermi level in ruthenium (as given by the X-Ray Data Booklet).", "known_errors": "Our lab check was on faces of metals, clean and with atoms or small molecules. r²SCAN missed 19 measured shifts of the substrate's own top atoms by 0.07 eV on average, or 20% of their mean size (RPBE by 0.06 eV and PBEsol by 0.06 eV), and by 0.1 at most, and had the right sign in 15 of the 15 of 0.2 eV or more. It missed 34 binding energies by 0.20 eV on average, or 0.05% (RPBE by 0.26 eV and PBEsol by 0.27 eV), and by 0.7 at most. In a change of those from one species or surface to another it missed by 0.29 eV, or 23% of the changes' mean size. That met our own marks. It had no case like this one, with such a species on this sort of substrate, so these values' errors may be larger. On the molecules by which we chose the PAW files, r²SCAN's shifts differed on average from those of all-electron PySCF, whose whole core relaxes, by 0.03 eV for O (2%; 8 molecules; 0.05 eV in the final-state part alone), 0.03 eV for F (3%; 8 molecules; 0.01 eV in the final-state part alone), 0.05 eV for C (1%; 10 molecules; 0.03 eV in the final-state part alone) and 0.34 eV for Ru (5%; 3 molecules; 0.07 eV in the final-state part alone). In tests on Al, Cu or Ru, a line moved by 0.02 eV on average and 0.07 at most with the holes twice as far apart, at the same coverage (6 holes, in PBEsol); by 0.01 eV on average and 0.02 at most with a finer k-mesh (6 holes, in PBEsol); by 0.04 eV on average and 0.14 at most with a cutoff of 600 eV and exact projectors (6 holes, in r²SCAN). At the top of a tall species the holes' distance moved one by 0.11 eV. No thicker slab of a metal was tested. No shift of a surface species from a free molecule was checked against measurements, and such a one also has the error of the face's vacuum level. The lines are for this coverage, and include the field of the species in the other cells. In three PBEsol tests outside metals, a quarter of the coverage moved a line by 0.14 to 0.37 eV, or 14 to 27% of the species' change to the vacuum level. A line also depends on its structure: bonds 0.02 Å shorter moved one molecule's Hf 4f by 0.22 eV.", "substrate": {"about": "Its own lines are of a hole in a supercell of 96 atoms of the bulk crystal, at the slab's calculated lattice. The scales' crystals have lattices of their own, so even a pure metal's line can differ a little from the one that sets its scale.", "binding_energy_eV": {"Ru 3d5/2": {"r²SCAN": 279.99, "RPBE": 280.0, "PBEsol": 279.99}}, "clean_face's_work_function_eV": {"r²SCAN": 5.21, "RPBE": 5.02, "PBEsol": 5.3}, "work_function_with_the_species_in_r²SCAN_eV": 5.25}, "lines": [{"line": "O 1s", "atom": "O1", "which_is": "O in CF3COOH, bonded to C, and to Ru of the surface", "atoms_like_it_with_itself": 1, "bond_lengths_ang": {"C": [1.23], "surface Ru": [2.15]}, "height_over_the_clean_face's_outermost_heavy_atom_ang": 0.9, "binding_energy_eV": {"r²SCAN": 532.34, "RPBE": 532.2, "PBEsol": 532.33}, "shifts": [{"from": "free CF3COOH's O bonded to C", "eV": {"r²SCAN": -1.91, "RPBE": -2.06, "PBEsol": -1.85}, "initial-state_part_in_r²SCAN_eV": 1.25, "final-state_part_in_r²SCAN_eV": -3.16}], "in_r²SCAN": {"bader_charge_without_and_with_the_hole_e": [-1.18, -0.74], "species'_gain_of_bader_electrons_with_the_hole": 0.64, "correction_for_the_hole's_images_already_included_eV": -0.01}}, {"line": "F 1s", "atom": "F2", "which_is": "F in CF3COOH, bonded to C", "atoms_like_it_with_itself": 3, "bond_lengths_ang": {"C": [1.34]}, "height_over_the_clean_face's_outermost_heavy_atom_ang": 4.1, "doubt": "The hole draws much of an electron from the slab, although it lies over 4 Å above the surface. That state may be weak in a spectrum, whose main line would then lie higher.", "binding_energy_eV": {"r²SCAN": 688.06, "RPBE": 687.96, "PBEsol": 687.92}, "shifts": [{"from": "free CF3COOH's F bonded to C", "eV": {"r²SCAN": -1.3, "RPBE": -1.38, "PBEsol": -1.31}, "initial-state_part_in_r²SCAN_eV": 0.26, "final-state_part_in_r²SCAN_eV": -1.56}], "in_r²SCAN": {"bader_charge_without_and_with_the_hole_e": [-0.65, 0.04], "species'_gain_of_bader_electrons_with_the_hole": 0.57, "correction_for_the_hole's_images_already_included_eV": -0.37}}, {"line": "C 1s", "atom": "C3", "which_is": "C in CF3COOH, bonded to 2 O and C", "atoms_like_it_with_itself": 1, "bond_lengths_ang": {"O": [1.23, 1.29], "C": [1.54]}, "height_over_the_clean_face's_outermost_heavy_atom_ang": 2.0, "binding_energy_eV": {"r²SCAN": 287.68, "RPBE": 287.44, "PBEsol": 287.56}, "shifts": [{"from": "free CF3COOH's C bonded to 2 O and C", "eV": {"r²SCAN": -3.51, "RPBE": -3.55, "PBEsol": -3.38}, "initial-state_part_in_r²SCAN_eV": 0.75, "final-state_part_in_r²SCAN_eV": -4.26}], "in_r²SCAN": {"bader_charge_without_and_with_the_hole_e": [1.72, 0.47], "species'_gain_of_bader_electrons_with_the_hole": 0.94, "correction_for_the_hole's_images_already_included_eV": 0.0}}, {"line": "O 1s", "atom": "O4", "which_is": "O in CF3COOH, bonded to H and C", "atoms_like_it_with_itself": 1, "bond_lengths_ang": {"H": [1.03], "C": [1.29]}, "hydrogen_bonds": ["donated to O, 1.50 Å from the H"], "height_over_the_clean_face's_outermost_heavy_atom_ang": 2.2, "binding_energy_eV": {"r²SCAN": 533.27, "RPBE": 533.17, "PBEsol": 533.18}, "shifts": [{"from": "free CF3COOH's O bonded to H and C", "eV": {"r²SCAN": -2.88, "RPBE": -2.98, "PBEsol": -2.84}, "initial-state_part_in_r²SCAN_eV": 0.11, "final-state_part_in_r²SCAN_eV": -2.99}], "in_r²SCAN": {"bader_charge_without_and_with_the_hole_e": [-1.2, -0.73], "species'_gain_of_bader_electrons_with_the_hole": 0.59, "correction_for_the_hole's_images_already_included_eV": -0.04}}, {"line": "C 1s", "atom": "C5", "which_is": "C in CF3COOH, bonded to 3 F and C", "atoms_like_it_with_itself": 1, "bond_lengths_ang": {"F": [1.33, 1.34, 1.34], "C": [1.54]}, "height_over_the_clean_face's_outermost_heavy_atom_ang": 3.3, "binding_energy_eV": {"r²SCAN": 292.18, "RPBE": 291.87, "PBEsol": 291.87}, "shifts": [{"from": "free CF3COOH's C bonded to 3 F and C", "eV": {"r²SCAN": -1.74, "RPBE": -1.83, "PBEsol": -1.74}, "initial-state_part_in_r²SCAN_eV": 0.32, "final-state_part_in_r²SCAN_eV": -2.06}], "in_r²SCAN": {"bader_charge_without_and_with_the_hole_e": [1.93, 0.86], "species'_gain_of_bader_electrons_with_the_hole": 0.67, "correction_for_the_hole's_images_already_included_eV": -0.15}}, {"line": "Ru 3d5/2", "atom": "Ru6", "which_is": "surface Ru bonded to 9 Ru, and to O of the species", "atoms_like_it_with_itself": 1, "bond_lengths_ang": {"Ru": "2.58 to 2.72", "species O": [2.15]}, "height_over_the_clean_face's_outermost_heavy_atom_ang": -1.2, "binding_energy_eV": {"r²SCAN": 279.73, "RPBE": 279.75, "PBEsol": 279.78}, "shifts": [{"from": "the substrate's own line", "eV": {"r²SCAN": -0.27, "RPBE": -0.25, "PBEsol": -0.21}, "initial-state_part_in_r²SCAN_eV": -0.23, "final-state_part_in_r²SCAN_eV": -0.04}], "in_r²SCAN": {"bader_charge_without_and_with_the_hole_e": [0.17, -0.13], "correction_for_the_hole's_images_already_included_eV": 0.0}}], "agreement_of_the_functionals": {"shifts_whose_sign_they_agree_on": 6, "shifts_whose_sign_they_disagree_on": 0, "their_mean_span": "0.13 eV, or 6% of the shifts' mean size"}, "clean_face's_top_atoms'_binding_energies_in_r²SCAN_eV": ["O bonded to 3 Ru, 0.0 Å deep: 530.12", "Ru bonded to O and 9 Ru, 1.1 Å deep: 280.10", "Ru bonded to 9 Ru, 1.2 Å deep: 279.49", "Ru bonded to 12 Ru, 3.2 Å deep: 280.20"], "structure": {"about": "In Å, with z along the outward normal. The atoms with lines are numbered, and the rest of the species and the slab's nearest atoms follow.", "cell_ang": [[10.788, 0.0, 0.0], [-5.394, 9.343, 0.0], [0.0, 0.0, 22.0]], "atoms": ["O1 0.00 0.00 0.00", "F2 -0.34 -1.00 3.14", "C3 0.54 -0.32 1.05", "O4 1.65 -0.95 1.24", "C5 -0.14 0.08 2.38", "Ru6 0.15 -0.08 -2.14", "F 0.65 0.93 3.05", "F -1.31 0.67 2.15", "H 2.13 -1.23 0.38", "O 2.81 -1.62 -0.90", "Ru 0.14 -1.66 -4.18", "Ru -1.23 0.71 -4.18", "Ru 1.51 0.71 -4.18", "Ru 1.41 -2.47 -2.11", "Ru 2.85 0.01 -2.11", "Ru -1.13 -2.47 -2.09", "Ru 1.58 2.22 -2.09", "Ru -2.57 0.01 -2.10", "Ru -1.29 2.22 -2.10", "O -2.55 -1.64 -0.97", "O 0.15 3.03 -0.97", "Ru 4.26 -2.46 -2.08"]}, "run_times": ["the ground state of a slab in VASP, in PBEsol and then RPBE and then r²SCAN (76 atoms): 1,281 s on 16 vCPUs (AMD EPYC).", "a core hole of a slab in VASP, in PBEsol and then RPBE and then r²SCAN, 6 runs (76 atoms): 1,353 to 3,651 s each on 16 vCPUs (AMD EPYC, Intel Xeon)."]}